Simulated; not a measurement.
{"material": "amorphous Si₆₃Ti₂₅B₁₂ oxide", "family": "silicate glasses and oxynitrides", "design": {"base": "Si", "second": "Ti", "second_percent": 25, "third": "B", "third_percent": 12, "fourth": null, "fourth_percent": 0, "nitrogen": 0}, "nominal_atomic_percent": {"B": 4.08, "O": 65.99, "Si": 21.43, "Ti": 8.5}, "method": "One cell of this glass, which learned potentials quenched from the melt and DFT then relaxed. One cell's values scatter about the glass's. Springs kept the hot anions from pairing. So fast a quench leaves more disorder than a real glass has, and the composition may really crystallise or unmix. VASP then calculated the cells in r²SCAN+rVV10 at one k-point, without spin. A cell counts as relaxed if no force is over 0.15 eV/Å. A learned potential proposes how the ions follow a strain or a field, and directions in which it slides are pinned. That can leave one cell's modulus a fifth too high. The moduli are Voigt's averages, an upper bound. Neighbours are counted within 1.32 times the cation's usual distance to its three nearest anions, and their means are over the cations. The mean bond length averages each kind of bond's median. The formation energy is from the elements' crystals and molecules, whose runs had their own cutoff and k-meshes, with no correction. The electrons' responses are plain r²SCAN's. The spectrum is of independent electrons on a finer mesh, with the empty bands raised by HSE06's shift. Tauc's line is fitted where α is 30,000 to 200,000 per cm, and no gap is given where it ends well below the cells' lowest transitions. The index is at 633 nm, from ε∞ in a finite field, with that spectrum's dispersion.", "check_against_measurements": {"summary": "Against measurements on dense films and bulk glasses of oxides and oxynitrides, this method's mean error, and its root-mean-square error in a change, were: density 1% low and 5% (45 cases); Young's modulus 18% low and 21% (29 cases); index 1% high and 3% (34 cases); dielectric constant κ 3% low and 37% (76 cases); Tauc gap 13% low and 23% (31 cases, and 1 with no value). Over amorphous materials of all sorts, they were 1% high and 2% for 50 bond lengths, and 1% high and 13% for 53 coordination numbers. No formation energy or thermal conductivity was compared.", "properties": {"density": {"bar": "met", "least_change_taken_as_resolved": "12%"}, "Young's modulus": {"bar": "missed, with an error in a change of 21% (23% among films), against a bar of 11% and 64% for predicting no change", "least_change_taken_as_resolved": "26%"}, "refractive index": {"bar": "missed, with an error in a change of 4.1% among films, against a bar of 3.5% and 19% for predicting no change", "least_change_taken_as_resolved": "7%"}, "dielectric constant κ": {"bar": "missed, with an error in a change of 37% (45% among films), against a bar of 15% and 90% for predicting no change", "least_change_taken_as_resolved": "57%"}, "Tauc gap": {"bar": "missed, with an error in a change of 23%, against a bar of 9% and 39% for predicting no change", "least_change_taken_as_resolved": "26%"}, "mean bond length": {"bar": "missed, with an error in a change of 2.7% among films, against a bar of 2% and 22% for predicting no change", "least_change_taken_as_resolved": "4%"}, "mean coordination number": {"bar": "missed, with an error in a change of 13% (15% among films), against a bar of 10% and 69% for predicting no change", "least_change_taken_as_resolved": "17%"}}}, "atoms_in_the_cell": {"B": 4, "O": 68, "Si": 22, "Ti": 9}, "density_g_per_cm3": 2.36, "youngs_modulus_gpa": 47.386, "mean_coordination": 3.971, "mean_bond_length_angstrom": 1.654, "formation_energy_ev_per_atom": -2.988, "static_dielectric_constant": 5.065, "refractive_index": 1.6, "tauc_gap_ev": 5.147, "bulk_modulus_gpa": 24.742, "shear_modulus_gpa": 20.065, "electronic_dielectric_constant": 2.501, "hse06_gap_between_levels_at_gamma_ev": 4.963, "failures": [], "structure_from_the_learned_potential": {"cubic_cell_side_angstrom": 11.504, "positions_angstrom": {"B": [[1.105, 5.099, 5.43], [10.426, 3.975, 8.034], [3.444, 4.752, 6.353], [3.234, 1.472, 1.936]], "O": [[5.092, 10.011, 3.653], [9.412, 8.145, 9.381], [9.026, 8.319, 6.752], [8.841, 5.421, 2.561], [7.513, 10.369, 2.068], [8.933, 0.924, 9.224], [11.349, 8.673, 11.182], [2.922, 1.335, 0.604], [8.023, 10.087, 8.344], [8.291, 1.467, 4.223], [7.684, 11.137, 11.102], [7.143, 3.402, 2.752], [2.533, 8.789, 7.81], [0.17, 6.076, 5.344], [0.104, 9.363, 8.629], [4.943, 9.625, 8.502], [0.378, 2.018, 0.371], [5.541, 6.347, 6.192], [0.703, 8.153, 3.782], [11.303, 5.961, 2.767], [5.022, 7.399, 0.3], [4.32, 7.081, 8.811], [10.736, 1.005, 2.468], [7.157, 7.872, 4.88], [6.665, 0.701, 7.867], [8.435, 5.852, 5.982], [2.021, 2.409, 7.856], [7.046, 7.56, 8.302], [9.266, 1.708, 0.315], [9.724, 7.52, 4.348], [2.83, 9.465, 4.598], [0.131, 6.793, 9.441], [0.651, 9.412, 6.066], [3.109, 2.739, 2.5], [3.002, 1.569, 5.003], [0.804, 10.783, 3.733], [4.636, 11.176, 6.049], [6.805, 5.727, 1.136], [3.303, 8.745, 2.079], [7.414, 10.554, 4.915], [6.395, 5.595, 3.758], [1.225, 4.045, 4.586], [10.175, 4.231, 9.367], [1.615, 11.284, 7.554], [6.772, 4.776, 8.142], [3.825, 4.557, 7.634], [3.925, 4.313, 5.161], [10.423, 3.481, 1.999], [1.114, 10.931, 0.53], [9.842, 10.862, 4.302], [1.541, 4.442, 9.905], [3.156, 8.937, 10.361], [3.857, 0.743, 8.618], [10.597, 9.958, 1.881], [3.6, 0.397, 2.661], [10.28, 10.987, 10.93], [8.97, 0.388, 6.603], [1.553, 0.863, 9.894], [2.12, 5.314, 6.392], [6.481, 7.969, 2.477], [5.419, 10.116, 0.425], [0.154, 4.254, 7.535], [9.405, 3.521, 7.252], [7.043, 3.374, 5.463], [7.426, 8.431, 0.187], [5.673, 1.607, 4.073], [10.583, 5.464, 0.356], [4.506, 7.488, 4.163]], "Si": [[10.276, 5.081, 1.893], [7.282, 5.009, 2.535], [9.027, 0.48, 10.776], [5.866, 6.788, 4.679], [7.031, 2.487, 4.113], [2.271, 0.941, 8.466], [11.002, 8.261, 9.643], [11.225, 10.105, 0.391], [3.746, 8.591, 8.868], [1.238, 9.714, 7.539], [8.174, 0.161, 8.001], [8.626, 0.11, 5.044], [8.633, 7.37, 5.522], [6.492, 7.322, 0.991], [8.348, 8.52, 8.226], [11.205, 6.924, 4.049], [7.043, 10.007, 0.537], [1.507, 0.918, 11.481], [1.22, 9.466, 4.565], [10.544, 2.064, 1.275], [10.857, 11.038, 3.077], [3.905, 8.863, 3.563]], "Ti": [[5.098, 11.278, 7.753], [1.93, 4.16, 8.164], [4.07, 8.913, 0.418], [4.34, 0.448, 4.396], [5.763, 6.302, 7.983], [11.4, 5.202, 10.26], [2.812, 3.156, 4.238], [7.858, 4.308, 6.766], [6.857, 9.513, 3.513]]}}, "structure_relaxed_by_dft": {"cubic_cell_side_angstrom": 11.532, "positions_angstrom": {"B": [[1.094, 5.092, 5.478], [10.46, 3.988, 8.042], [3.45, 4.774, 6.38], [3.221, 1.463, 1.967]], "O": [[5.109, 10.046, 3.669], [9.435, 8.182, 9.403], [9.062, 8.336, 6.769], [8.861, 5.427, 2.545], [7.519, 10.411, 2.088], [8.959, 0.92, 9.243], [11.377, 8.684, 11.199], [2.919, 1.32, 0.63], [8.051, 10.127, 8.347], [8.294, 1.471, 4.23], [7.716, 11.153, 11.13], [7.148, 3.427, 2.773], [2.55, 8.8, 7.81], [0.16, 6.074, 5.366], [0.118, 9.367, 8.646], [4.962, 9.652, 8.5], [0.378, 1.997, 0.366], [5.564, 6.374, 6.216], [0.708, 8.151, 3.803], [11.324, 5.957, 2.786], [5.041, 7.459, 0.293], [4.338, 7.099, 8.82], [10.761, 0.997, 2.468], [7.184, 7.903, 4.902], [6.69, 0.72, 7.861], [8.445, 5.872, 6.003], [2.017, 2.401, 7.86], [7.074, 7.606, 8.324], [9.293, 1.699, 0.313], [9.749, 7.528, 4.359], [2.832, 9.488, 4.605], [0.111, 6.794, 9.439], [0.657, 9.434, 6.078], [3.091, 2.731, 2.529], [3.016, 1.58, 5.032], [0.788, 10.789, 3.738], [4.644, 11.191, 6.057], [6.804, 5.766, 1.156], [3.324, 8.769, 2.09], [7.418, 10.589, 4.95], [6.427, 5.635, 3.776], [1.227, 4.026, 4.644], [10.218, 4.223, 9.387], [1.621, 11.296, 7.585], [6.789, 4.805, 8.158], [3.826, 4.559, 7.661], [3.931, 4.334, 5.185], [10.451, 3.482, 1.987], [1.122, 10.937, 0.517], [9.842, 10.884, 4.293], [1.542, 4.442, 9.921], [3.171, 8.967, 10.361], [3.872, 0.74, 8.617], [10.619, 9.975, 1.875], [3.584, 0.381, 2.697], [10.312, 11.007, 10.95], [9.002, 0.4, 6.609], [1.588, 0.861, 9.922], [2.124, 5.331, 6.426], [6.49, 8.015, 2.499], [5.43, 10.14, 0.425], [0.162, 4.271, 7.535], [9.419, 3.549, 7.266], [7.049, 3.387, 5.477], [7.453, 8.466, 0.213], [5.675, 1.62, 4.075], [10.626, 5.476, 0.355], [4.528, 7.526, 4.187]], "Si": [[10.306, 5.085, 1.892], [7.295, 5.034, 2.544], [9.056, 0.472, 10.796], [5.889, 6.824, 4.7], [7.039, 2.498, 4.126], [2.28, 0.936, 8.48], [11.03, 8.273, 9.66], [11.254, 10.118, 0.384], [3.766, 8.614, 8.872], [1.248, 9.725, 7.551], [8.2, 0.175, 8.007], [8.641, 0.114, 5.053], [8.657, 7.391, 5.538], [6.5, 7.364, 1.011], [8.382, 8.56, 8.238], [11.232, 6.924, 4.068], [7.057, 10.043, 0.55], [1.516, 0.903, 11.508], [1.219, 9.476, 4.572], [10.571, 2.056, 1.272], [10.871, 11.054, 3.076], [3.921, 8.9, 3.574]], "Ti": [[5.121, 11.311, 7.757], [1.939, 4.153, 8.189], [4.063, 8.957, 0.41], [4.349, 0.457, 4.415], [5.804, 6.343, 8.007], [11.434, 5.208, 10.279], [2.822, 3.166, 4.268], [7.868, 4.326, 6.781], [6.877, 9.557, 3.536]]}}, "run_times": ["melt and quench on the learned potential PET-MAD-S 1.6 (with VASP's single points, to correct its pressure), 6 runs (97 to 103 atoms): 3,891 to 6,866 s each on 4 vCPUs (AMD EPYC, Intel Xeon).", "r²SCAN+rVV10 relaxation in VASP, 6 runs (97 to 103 atoms): 466 to 2,100 s each on 16 vCPUs (AMD EPYC).", "r²SCAN response to a field in VASP, 4 runs (97 to 103 atoms): 1,203 to 1,951 s each on 16 vCPUs (AMD EPYC).", "r²SCAN response to a field in VASP (again, by damped steps, as the Born charges had missed their sum rule), 4 runs (97 to 103 atoms): 1,900 to 4,005 s each on 16 vCPUs (AMD EPYC).", "r²SCAN+rVV10 force constants in VASP, 4 runs (97 to 103 atoms): 530 to 1,488 s each on 16 vCPUs (AMD EPYC).", "r²SCAN+rVV10 elastic constants in VASP, 6 runs (97 to 103 atoms): 1,151 to 1,487 s each on 16 vCPUs (AMD EPYC).", "HSE06 levels in VASP, 4 runs (97 to 103 atoms): 158 to 201 s each on 16 vCPUs (AMD EPYC, Intel Xeon).", "r²SCAN optical spectrum in VASP, 4 runs (97 to 103 atoms): 469 to 817 s each on 16 vCPUs (AMD EPYC)."]}